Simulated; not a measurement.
{"material": "Pm-3m HfIr₃(111) on P6/mmm TaB₂(0001)", "family": "joints between two conductors", "design": {"substrate": "TaB2", "film": "HfIr3", "fit": 1}, "method": "One abrupt interface between two stoichiometric slabs in vacuum, at 0 K, with the film strained to the substrate. Indices are on the axes of each space group's standard setting. Each crystal was relaxed beforehand in r²SCAN+rVV10 in VASP. The learned potential PET-MAD ranked its faces and endings, and with D3 chose the arrangement, and but for magnetic metals and some other magnets set the film's thinning and inner displacements and each slab's far face, which DFT holds as they are. r²SCAN+rVV10 in our DFT code (PAW, 480 eV, dipole correction) relaxed up to 6 Å on each side of the interface, and the same atoms of each slab alone, for up to three pairs of endings. The values are those of the pair with the highest work of separation less the cost of its two cuts, which is the potential's less what the bare slabs gain in DFT.", "check_against_measurements": {"summary": "The works were compared with published values for 30 pairs. The 6 pairs of solid elements, whose values rest on estimated surface energies, were 0.27 J/m² off (root mean square), but the 24 of a metal on a carbide, nitride or boride, mostly measured as liquid drops and then raised by 28% (the median by which the solid metals' calculated surface energies exceed their liquids' measured surface tensions), were 1.3 J/m² too high on average, and their differences hardly beat predicting none (1.15 against 1.26 J/m²). The work functions of 41 faces, nearly all of elements, were 0.31 eV off, and 0.11 eV too low on average. Works between other compounds, and the distance, are unchecked. About a fifth of the library was added after this comparison: most of its magnets, ordered alloys and semimetals, every crystal of over 24 atoms, and those with Pr, Nd or a noble gas.", "properties": {"work of separation": {"bar": "missed, with an error in a change of 1.18 J/m², against a bar of 0.45 and 1.44 for predicting no change", "least_change_taken_as_resolved": "1.45 J/m²"}, "contact potential": {"bar": "missed, with an error in a change of 0.41 eV, against a bar of 0.30 and 0.82 for predicting no change", "least_change_taken_as_resolved": "0.45 eV"}}}, "warnings": ["Nothing tests how far the two crystals would react in time, or whether this interface could be grown. Other faces, endings or oxygen contents can give very different values."], "substrate": {"formula": "TaB2", "space_group": "P6/mmm", "lattice_lengths_A": [3.082, 3.082, 3.31], "face": "(0001)", "cells_in_the_ending": 1, "outer_planes_before_relaxing": "Ta, B₂ at 1.7 Å", "on_the_relaxed_bare_face": "each element's outermost atom lies at a depth of 0.0 Å for Ta and 1.5 Å for B", "bare_work_function_eV": 4.91}, "film": {"formula": "HfIr3", "space_group": "Pm-3m", "lattice_lengths_A": [3.926, 3.926, 3.926], "face": "(111)", "cells_in_the_ending": 1, "outer_planes_before_relaxing": "HfIr₃, HfIr₃ at 2.3 Å", "on_the_relaxed_bare_face": "each element's outermost atom lies at a depth of 0.0 Å for Hf and 0.1 Å for Ir", "note": "The lattice lengths are the unstrained crystal's, and the bare levels the strained film's.", "bare_work_function_eV": 5.01}, "fit": "1 cell of HfIr₃(111) on 3 of TaB₂(0001), with [1-10] along [1-100], in 24.7 Å² and 60 atoms; the film is strained by −3.9% and −3.9% in the plane and +1.6% along its normal", "values": {"work_of_separation_J_per_m2": 5.88, "shortest_distance_across_A": 2.55, "contact_potential_eV": 0.1}, "standard_errors": {}, "definitions": {"work_of_separation_J_per_m2": "The energy to part the interface into two relaxed slabs, with the film still strained.", "shortest_distance_across_A": "The shortest distance between an atom of the substrate and one of the film.", "contact_potential_eV": "The film's work function less the substrate's, on the bare faces that join."}, "search": ["the learned potential PET-MAD, with D3's dispersion, relaxed 32 placings of 2 pairs of endings, and has a work of separation of 6.04 J/m² for this one", "TaB₂ ends, before relaxing and in one cell of its face, in Ta, B₂ at 1.7 Å", "HfIr₃ ends, before relaxing and in one cell of its face, in HfIr₃, HfIr₃ at 2.3 Å"], "other_endings": ["in the same DFT with TaB₂ ending in B₂, Ta at 1.7 Å, which ranks 0.96 J/m² behind: contact potential −1.31 eV and work of separation 5.01 J/m², with a bare work function of 6.32 eV for TaB₂ and Ir–B nearest across (its joined cell's furthest atom, of Hf, moved 0.13 Å)"], "bonding": "shortest distance across 2.55 Å (Ir–Ta, the film's atom first); contacts within 1.17 times their covalent radii and 0.7 Å of both atoms' shortest: Ir–Ta 28.4 per nm² at 2.55–3.03 Å, Hf–Ta 8.1 per nm² at 2.91–3.28 Å", "structure": {"cell_A": [[0.0, 5.338, 0.0], [-4.623, -2.669, 0.0], [0.0, 0.0, 38.4]], "symbols": "B B Ta B B Ta B B Ta B B Ta B B Ta B B Ta B B Ta B B Ta B B Ta B B Ta B B Ta B B Ta Hf Ir Ir Ir Hf Ir Ir Ir Hf Ir Ir Ir Hf Ir Ir Ir Hf Ir Ir Ir Hf Ir Ir Ir", "substrate_atoms": 36, "positions_from_the_learned_potential_A": [[-3.08, 1.78, 6.52], [-1.54, 0.89, 6.52], [-3.08, -0.0, 8.15], [-3.08, 1.78, 9.78], [-1.54, 0.89, 9.78], [-3.08, -0.0, 11.42], [-3.08, 1.78, 13.08], [-1.54, 0.89, 13.08], [-3.08, -0.0, 14.74], [-3.09, 1.78, 16.35], [-1.53, 0.88, 16.38], [-3.1, -0.0, 17.94], [-4.62, -0.89, 6.52], [-3.08, 3.56, 6.52], [-4.62, 2.67, 8.15], [-0.0, 1.78, 9.78], [-3.08, -1.78, 9.78], [0.0, 0.0, 11.42], [0.0, 1.78, 13.08], [-3.08, -1.78, 13.08], [-0.0, -0.0, 14.73], [-0.0, 1.78, 16.38], [-3.09, -1.78, 16.35], [-4.56, 2.67, 18.02], [-1.54, 4.45, 6.52], [-4.62, 0.89, 6.52], [-1.54, 2.67, 8.15], [-1.54, 4.45, 9.78], [-0.0, 3.56, 9.78], [-1.54, 2.67, 11.42], [-1.54, 4.45, 13.08], [0.0, 3.56, 13.08], [-1.54, 2.67, 14.74], [-1.53, -0.88, 16.38], [-0.0, 3.56, 16.38], [-1.6, 2.67, 17.87], [-2.1, -0.02, 31.88], [-4.41, -1.35, 31.88], [-4.41, 1.33, 31.88], [-2.11, 2.65, 31.88], [-3.65, 2.66, 29.62], [-1.33, 3.99, 29.61], [-1.33, 1.32, 29.61], [-3.64, -0.01, 29.61], [-0.56, 2.66, 27.32], [-2.87, 1.33, 27.32], [-2.87, -1.34, 27.32], [-0.56, -0.01, 27.32], [-2.11, -0.01, 25.06], [-4.41, -1.35, 25.0], [-4.41, 1.33, 25.0], [-2.11, 2.66, 25.02], [-3.65, 2.66, 22.66], [-1.34, 3.99, 22.76], [-1.34, 1.32, 22.76], [-3.61, -0.01, 22.7], [-0.52, 2.66, 20.55], [-2.88, 1.35, 20.16], [-2.88, -1.37, 20.17], [-0.67, -0.01, 20.45]], "relaxed_positions_A": [[-3.08, 1.78, 6.52], [-1.54, 0.89, 6.52], [-3.08, -0.0, 8.15], [-3.08, 1.78, 9.78], [-1.54, 0.89, 9.78], [-3.08, 0.0, 11.42], [-3.08, 1.78, 13.08], [-1.54, 0.89, 13.08], [-3.08, 0.0, 14.72], [-3.09, 1.78, 16.36], [-1.54, 0.88, 16.4], [-3.09, -0.0, 17.98], [-4.62, -0.89, 6.52], [-3.08, 3.56, 6.52], [-4.62, 2.67, 8.15], [-0.0, 1.78, 9.78], [-3.08, -1.78, 9.78], [0.0, 0.0, 11.42], [0.0, 1.78, 13.08], [-3.08, -1.78, 13.08], [-0.0, 0.0, 14.71], [-0.01, 1.77, 16.4], [-3.1, -1.78, 16.36], [-4.55, 2.66, 18.05], [-1.54, 4.45, 6.52], [-4.62, 0.89, 6.52], [-1.54, 2.67, 8.15], [-1.54, 4.45, 9.78], [-0.0, 3.56, 9.78], [-1.54, 2.67, 11.42], [-1.54, 4.45, 13.08], [0.0, 3.56, 13.08], [-1.54, 2.67, 14.72], [-1.54, -0.88, 16.4], [-0.01, 3.56, 16.4], [-1.62, 2.67, 17.88], [-2.1, -0.02, 31.93], [-4.41, -1.35, 31.93], [-4.4, 1.33, 31.93], [-2.1, 2.65, 31.94], [-3.64, 2.66, 29.67], [-1.32, 3.99, 29.66], [-1.33, 1.32, 29.67], [-3.63, -0.01, 29.66], [-0.55, 2.66, 27.37], [-2.87, 1.33, 27.37], [-2.87, -1.34, 27.37], [-0.55, -0.01, 27.37], [-2.09, -0.0, 25.09], [-4.4, -1.35, 25.05], [-4.4, 1.33, 25.05], [-2.1, 2.66, 25.06], [-3.62, 2.67, 22.69], [-1.32, 4.01, 22.78], [-1.31, 1.34, 22.78], [-3.59, -0.0, 22.75], [-0.49, 2.68, 20.56], [-2.84, 1.37, 20.18], [-2.85, -1.36, 20.18], [-0.63, 0.01, 20.49]], "largest_force_eV_per_A": 0.039}, "run_times": ["structure search with the learned potential PET-MAD and D3 (60 atoms): 126 s on 16 vCPUs (AMD EPYC).", "r²SCAN+rVV10 relaxation of a slab in our DFT code, 5 runs (24 to 60 atoms): 33 to 236 s each on 16 vCPUs (AMD EPYC, Intel Xeon).", "r²SCAN+rVV10 single point of a slab in our DFT code, 5 runs (24 to 60 atoms): 24 to 128 s each on 16 vCPUs (AMD EPYC)."]}